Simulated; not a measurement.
{"formula": "Rb2CuCl4", "space_group": "Cmce", "property": "the elastic constants, and the bulk, shear and Young's moduli, in a hybrid", "method": {"name": "small strains in a hybrid, starting from the crystal as relaxed in r²SCAN0", "program": "dft", "run_in": "r²SCAN0", "as_run": ["The DFT code strained the relaxed crystal in r²SCAN0. Its stresses aren't corrected for its coarse k-mesh, since we make no such correction for a magnetic insulator."], "in_general": "The crystal is strained slightly along each independent direction, in the hybrid that relaxed it and its own magnetic order. Each cell's atoms are relaxed on a coarse k-mesh, and r²SCAN's change of stress on a fine one corrects for that, except in a magnetic or correlated insulator, or where a strain nearly closes r²SCAN's gap. The moduli are Hill's means at 0 K. The DFT code relaxes the crystal and each strained cell's atoms, and gives the stresses. Our own scripts combine them and fit the constants."}, "notes": ["The DFT code strained the relaxed crystal in r²SCAN0. Its stresses aren't corrected for its coarse k-mesh, since we make no such correction for a magnetic insulator."], "values": {"bulk_modulus_in_GPa": 19, "shear_modulus_in_GPa": 9, "Young's_modulus_in_GPa": 24}, "structure": {"cell": {"a": 15.626, "b": 7.162, "c": 7.162}, "sites": [["Rb", "8d", 0.3611, 0, 0], ["Cu", "4a", 0, 0, 0], ["Cl", "8d", 0.1505, 0, 0], ["Cl", "8f", 0, 0.2239, 0.2239]], "relaxed_in": "r²SCAN0", "starting_structure": "a measured one from the Crystallography Open Database"}, "notes_on_the_results": {"notes": ["Elastic constants in GPa (atoms relaxed under strains of about 1%, x along a and y in the plane of a and b): C₁₁ = 43.8, C₁₂ = 11.8, C₁₃ = 11.8, C₂₂ = 30.4, C₂₃ = 10.7, C₃₃ = 30.4, C₄₄ = 14.6, C₅₅ = 5.6, C₆₆ = 5.6.", "A polycrystal, by Hill's mean: bulk modulus 19.0 GPa, shear modulus 9.1 GPa, Young's modulus 23.5 GPa, Poisson's ratio 0.29."]}, "run_times": {"this_calculation": ["r²SCAN0 relaxation in a fixed cell for the elastic constants, 7 runs (14 atoms, 3×3×3 k-mesh, spin-polarised): from 62 s (3 steps) to 3.9 min (4 steps) on 16 vCPUs, summing to 12 min."]}}